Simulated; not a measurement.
{"formula": "Sc2Co2Sn", "space_group": "Cmmm", "property": "optical response and colour of a metal", "method": {"name": "r²SCAN", "program": "dft", "known_error": "In our tests on 21 metals, its reflectance near 633 nm missed the measured one by 4 percentage points in the median, but by 19 to 28 in copper, TiN and AuAl₂, and in an earlier test by 38 in VN."}, "notes": ["The spectrum is that of independent particles, without local fields or spin–orbit coupling. The free electrons' damping isn't calculated, but taken as 0.1 eV. The transitions between bands are smeared by 0.1 eV, and their lifetimes, which would smooth peaks and dips, are left out.", "A reflectance is a flat surface's at normal incidence, and the colour is that of its mirror reflection in daylight. They and ε are means over polarisations. The film is free-standing and has that mean ε, and the sunlight is AM1.5G. The sphere is far smaller than the wavelength, and a value for a range is a mean over photon energy.", "These are the figures of the magnetic order that is given, and can change much with that order. The plasma energy and colour can be far off if the moments are false.", "The lowest plasmon is taken as the first energy at which ε₁ rises through zero with an ε₂ under 2, or under 5 if that zero is sharp. The strongest peak of energy loss can lie far higher. Over 8 eV ε₁ often grazes zero, so the plasmon can be many eV wide, and another zero could have counted. Its energy hasn't been tested against measurement.", "The remaining notes are on the crystal's structure and ground state.", "r²SCAN puts the magnetic metals Cr, Fe and Co too low in energy beside many of their compounds, so one that has been made can seem unstable, most of all where that element is among its competing phases.", "r²SCAN can give a metal moments that are too large, or that the real one lacks, and can choose the wrong order."], "caution": "The crystal's structure or ground state is in some doubt; see the notes after the results.", "structure": {"cell": {"a": 3.708, "b": 13.7, "c": 3.45}, "sites": [["Sc", "4i", 0, 0.1361, 0], ["Co", "4j", 0, 0.3015, 0.5], ["Sn", "2c", 0.5, 0, 0.5]], "relaxed_in": "r²SCAN", "starting_structure": "a calculated one from the Alexandria database"}, "values": {"unscreened_plasma_energy_of_free_electrons_eV": 4.47, "least_unscreened_plasma_energy_over_polarisations_eV": 2.62, "polarisation_of_plasmon_and_onset": "along c", "lowest_plasmon_eV": 14.38, "interband_onset_eV": null, "reflectance_percent": {"450 nm": 50, "550 nm": 52, "633 nm": 52, "650 nm": 52}, "permittivity_at_633_nm": {"ε1": 3.2, "ε2": 20}, "interband_ε2": {"0.5 eV": 36, "0.75 eV": 30, "1 eV": 23, "1.25 eV": 20, "1.5 eV": 21, "2 eV": 20, "3 eV": 16, "5 eV": 7.9}, "colour_CIELAB": {"L*": 77, "a*": 0, "b*": 2, "C*": 2}, "sunlight_absorbed_by_an_opaque_piece_percent": 44, "daylight_through_a_10_nm_film_percent": 24, "width_of_hyperbolic_range_eV": 0.0, "absorption_of_a_small_sphere_in_water_um2_per_um3": {"400 to 700 nm": 14, "700 to 1350 nm": 5.5}, "mean_interband_ε2_from_800_to_2500_nm": 25}, "ground_state": {"method": "r²SCAN", "program": "dft", "energy_above_hull_meV_per_atom": 62, "magnetic_order": "ferromagnetic", "kind_of_order_is_decided_in_this_method": false}, "notes_on_the_results": {"notes": ["The free electrons' plasma energy is 4.47 eV (5.0 along a, 2.6 along b and 5.3 along c). The plasmon is given for light polarised along c, where the crystal conducts best. That polarisation's ε₁ first rises through zero at 1.99 eV, but with an ε₂ of 16 that is too damped to count as a plasmon. The lowest zero that is sharp, or has little loss, is the plasmon at 14.38 eV.", "Up to 8 eV, the mean ε₂ of the transitions between bands has a local peak of 36 at 0.6 eV. For light polarised along c, the ε₂ of the transitions between bands is already over 1 at 0.3 eV, the lowest energy that is looked at, so no onset is given. A clear window, in which it stays under 1 just above the plasmon, is looked for only where the plasmon lies under 5 eV.", "At 633 nm, by axis, ε is 1.7 + 22i along a, 8.2 + 21i along b and −0.38 + 16i along c. Depending on the polarisation, it reflects 54% along a, 50% along b and 51% along c, a contrast of 4 points.", "The absorption of a small sphere of it in water has no strong, clear peak between 0.5 and 5 eV, but rises to 67 μm² per μm³ by 5 eV. The sphere's plasmon needs ε₁ near −3.5 and a small ε₂.", "From 0.41 eV to 1.98 eV, ε₁ is negative for one polarisation and positive for another, and that is the widest of several such stretches. But to count as hyperbolic it has to be larger in size than ε₂ in both, and no such range is 0.05 eV wide. Within that stretch it comes nearest at 0.84 eV, where ε is −24 + 37i along a, 19 + 17i along b and −30 + 37i along c.", "The remaining notes are on the crystal's structure and ground state.", "The magnetic order is undecided, since the lowest states are too close to rank with confidence."]}, "run_times": {"this_property": ["r²SCAN single point with independent-particle optics (5 atoms, 1,080 k-points, 540-point k-mesh for the optics, 84 bands, k·p interpolation between the k-points, spin-polarised): 2.6 min on 4 vCPUs (Intel Xeon)."]}}